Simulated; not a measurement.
{"formula": "Sc2MgCu2", "space_group": "P4/mbm", "property": "plasma frequency and Fermi velocity", "method": {"name": "r²SCAN", "program": "The DFT code and BoltzTraP2 26.3.1", "known_error": "In our tests on 28 metals, its plasma frequencies missed the measured ones by 13% in the median and were mostly too high, most of all in the magnets Fe and FeSn, at 1.7 and 2.6 times the measured."}, "notes": ["BoltzTraP2 interpolated the bands from 1900 irreducible k-points. The sums over the Fermi surface are at 300 K, without spin–orbit coupling. The plasma frequency is Drude's, unscreened. All electrons are taken to have one mean free path λ, which isn't calculated. Correlations that make electrons heavier are left out."], "values": {"plasma_frequency_eV": 3.9, "rms_fermi_velocity_1e5_m_per_s": 3.13, "resistivity_times_mean_free_path_1e-16_ohm_m2": 11.4, "lowest_plasma_frequency_eV": 3.41, "highest_plasma_frequency_eV": 4.72, "resistivity_times_mean_free_path_along_best_axis_1e-16_ohm_m2": 8.17, "resistivity_times_mean_free_path_along_worst_axis_1e-16_ohm_m2": 14.3}, "structure": {"cell": {"a": 7.389, "c": 3.336}, "sites": [["Sc", "4g", 0.164, 0.664, 0], ["Mg", "2b", 0, 0, 0.5], ["Cu", "4h", 0.3737, 0.8737, 0.5]], "relaxed_in": "r²SCAN", "starting_structure": "a calculated one from the Open Quantum Materials Database"}, "ground_state": {"method": "r²SCAN", "program": "dft", "energy_above_hull_meV_per_atom": 0, "magnetic_order": "none"}, "notes_on_the_results": {"notes": ["The plasma frequency is 3.41 eV in the ab plane and 4.72 along c, with a root mean square of 3.90. On their own k-mesh, these sums have 1.08 states per eV and atom at the Fermi level.", "The resistivity times λ is 14.3 × 10⁻¹⁶ Ω m² in the ab plane and 8.17 along c, with a harmonic mean of 11.4."]}, "run_times": {"this_property": ["r²SCAN single point with band energies (10 atoms, 252 k-points, bands at 54 k-points): 17 s on 4 vCPUs (AMD EPYC).", "r²SCAN single point with band energies, 9 runs (10 atoms, 252 k-points): from 9 s (bands at 130 k-points) to 24 s (bands at 950 k-points) on 16 vCPUs (AMD EPYC), summing to 2.4 min.", "BoltzTraP2, band interpolation and Boltzmann transport, 5 runs (10 atoms, 7 bands): from 4 s (54 irreducible k-points) to 28 s (1,900 irreducible k-points) on 4 vCPUs, summing to 53 s.", "Together these used 42 vCPU-minutes."]}}